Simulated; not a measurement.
{"series": "Capture at the levels of Ru_Hf in monoclinic HfO₂", "what_changes": "the charge", "about": "These values are gathered from the members' own records, and the series may have further members that aren't given here. A pair of members is compared in the methods that have both. The methods disagree on it if two put it in opposite orders, each by more than any stated margin, and it's otherwise too close to tell if one is within that margin. Signs are counted likewise. A percentage is null where the mean size is within the margin. Agreement between methods doesn't show that they're right.", "quantities": [{"quantity": "the level above the valence band, in eV", "methods_and_checks": ["DFT, in supercells of 120 to 224 sites, with the screened hybrid HSE06, r²SCAN with 1/ε∞ of exact exchange (DD-r²SCAN), the middle-range hybrid HISS and plain r²SCAN. Each has its own band edges and its own curves, along the line between the two charges' minima. A small v is a vacancy. HSE06's levels passed their lab check, missing 55 measured ones, mostly in Si, Ge and GaN, by 0.13 eV on average (10% of the gap), while HISS's and r²SCAN's failed it. HSE06's differences within a host missed by 0.14 eV, nearly their own mean size, its only three in oxides were about 0.4 eV too shallow, and no gate oxide or silicon nitride was checked."], "members": [{"member": "(+2/+1)", "note": "Its own record has further notes.", "HSE06": 0.47, "DD-r²SCAN": 0.66, "HISS": 0.54, "r²SCAN": 0.09}, {"member": "(+1/0)", "HSE06": 1.78, "DD-r²SCAN": 2.21, "HISS": 2.02, "r²SCAN": 1.36}, {"member": "(0/-1)", "HSE06": 2.76, "DD-r²SCAN": 3.17, "HISS": 3.12}, {"member": "(-1/-2)", "HSE06": 4.13, "DD-r²SCAN": 4.61, "HISS": 4.72, "r²SCAN": 3.42}, {"member": "(-2/-3)", "note": "-3 is never the stable charge. Its own record has further notes.", "HSE06": 5.31, "DD-r²SCAN": 5.76, "HISS": 6.18, "r²SCAN": 4.41}, {"member": "(-3/-4)", "note": "-3 is never the stable charge. Its own record has further notes.", "HSE06": 4.78, "DD-r²SCAN": 5.36, "HISS": 5.67, "r²SCAN": 3.86}]}, {"quantity": "the mean of the two charges' relaxation energies, in eV", "methods_and_checks": ["DFT, in supercells of 120 to 224 sites, with the screened hybrid HSE06, r²SCAN with 1/ε∞ of exact exchange (DD-r²SCAN), the middle-range hybrid HISS and plain r²SCAN. Each has its own band edges and its own curves, along the line between the two charges' minima. A small v is a vacancy. These missed their lab check: 20 in HSE06, mostly in GaN, were too large by 0.17 eV on average (53% of their mean), as an offset and not a factor, though changes within a host were good to 28%."], "members": [{"member": "(+2/+1)", "note": "Its own record has further notes. HSE06's, DD-r²SCAN's and r²SCAN's rest on an extended curve.", "DD-r²SCAN": 1.32, "HISS": 1.36, "r²SCAN": 1.16}, {"member": "(+1/0)", "HSE06": 0.81, "DD-r²SCAN": 0.84, "HISS": 0.89}, {"member": "(0/-1)", "HSE06": 0.85, "DD-r²SCAN": 0.88, "HISS": 0.92, "r²SCAN": 0.77}, {"member": "(-1/-2)", "HSE06": 0.93, "DD-r²SCAN": 0.95, "HISS": 0.99, "r²SCAN": 0.88}, {"member": "(-2/-3)", "note": "-3 is never the stable charge. Its own record has further notes. HSE06's, DD-r²SCAN's, HISS's and r²SCAN's rest on an extended curve.", "DD-r²SCAN": 2.4, "HISS": 2.41}, {"member": "(-3/-4)", "note": "-3 is never the stable charge. Its own record has further notes.", "HSE06": 1.75, "DD-r²SCAN": 1.84, "HISS": 1.95, "r²SCAN": 1.56}]}, {"quantity": "the classical barrier to capturing an electron, in eV, where the level is in the gap and the curves give one under 2.5", "methods_and_checks": ["DFT, in supercells of 120 to 224 sites, with the screened hybrid HSE06, r²SCAN with 1/ε∞ of exact exchange (DD-r²SCAN), the middle-range hybrid HISS and plain r²SCAN. Each has its own band edges and its own curves, along the line between the two charges' minima. A small v is a vacancy. These missed their lab check: half of 16 in HSE06 were 0.12 to 2.3 eV where the measured activation energy is under 0.09, so a high one doesn't show that the real capture is slow."], "members": [{"member": "(+2/+1)", "note": "Its own record has further notes. HSE06's is over 2.5."}, {"member": "(+1/0)", "note": "HSE06's is over 2.5. r²SCAN's rests on an extended curve."}, {"member": "(0/-1)", "note": "HSE06's, DD-r²SCAN's and HISS's rest on an extended curve."}, {"member": "(-1/-2)", "r²SCAN": 0.04}, {"member": "(-2/-3)", "note": "-3 is never the stable charge. Its own record has further notes. HSE06's, DD-r²SCAN's and r²SCAN's rest on an extended curve."}, {"member": "(-3/-4)", "note": "-3 is never the stable charge. Its own record has further notes."}]}, {"quantity": "the classical barrier to capturing a hole, in eV, where the level is in the gap and the curves give one under 2.5", "methods_and_checks": ["DFT, in supercells of 120 to 224 sites, with the screened hybrid HSE06, r²SCAN with 1/ε∞ of exact exchange (DD-r²SCAN), the middle-range hybrid HISS and plain r²SCAN. Each has its own band edges and its own curves, along the line between the two charges' minima. A small v is a vacancy. These missed their lab check: half of 16 in HSE06 were 0.12 to 2.3 eV where the measured activation energy is under 0.09, so a high one doesn't show that the real capture is slow."], "members": [{"member": "(+2/+1)", "note": "Its own record has further notes. DD-r²SCAN's and r²SCAN's rest on an extended curve.", "DD-r²SCAN": 0.07}, {"member": "(+1/0)"}, {"member": "(0/-1)", "note": "HSE06's, DD-r²SCAN's, HISS's and r²SCAN's rest on an extended curve."}, {"member": "(-1/-2)", "note": "HSE06's is over 2.5. r²SCAN's rests on an extended curve."}, {"member": "(-2/-3)", "note": "-3 is never the stable charge. Its own record has further notes. HSE06's is not found, as too few points count. DD-r²SCAN's and r²SCAN's rest on an extended curve."}, {"member": "(-3/-4)", "note": "-3 is never the stable charge. Its own record has further notes. HSE06's is not found, as too few points count. r²SCAN's rests on an extended curve."}]}]}